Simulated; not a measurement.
{"formula": "Ga8BiAs7", "space_group": "F-43m", "property": "phonon-limited carrier mobility", "of": {"carriers": "electrons"}, "method": {"name": "An attempt at the Boltzmann equation with all phonons and electron–phonon matrix elements in PBEsol at the structure given", "program": "ABINIT 10.8.3"}, "notes": ["The remaining notes are on the crystal's structure and ground state.", "Without spin–orbit coupling, the gap in r²SCAN of a compound of Pb, Bi or Po can be far wider than the real one, as it is in PbTe and Bi₂Te₃.", "With spin–orbit coupling a gap in r²SCAN is usually too narrow, so it needn't be nearer the real one than the gap without."], "caution": "Some of these results are doubtful; see the notes after them.", "structure": {"cell": {"a": 11.507}, "sites": [["Ga", "16e", 0.1312, 0.1312, 0.1312], ["Ga", "16e", 0.6246, 0.6246, 0.6246], ["Bi", "4a", 0, 0, 0], ["As", "4b", 0.5, 0.5, 0.5], ["As", "24g", 0.0001, 0.25, 0.25]], "relaxed_in": "r²SCAN", "starting_structure": "an ordered model of a disordered alloy, made by putting other elements into a structure from the Materials Project or the Crystallography Open Database and relaxing it with the learned potential PET-OMat"}, "values": {"drift_mobility_300K_cm2_per_V_s": null}, "ground_state": {"method": "r²SCAN", "program": "our DFT code", "energy_above_hull_meV_per_atom": 37, "magnetic_order": "none"}, "notes_on_the_results": {"notes": ["No value is given, since we calculate the scattering in PBEsol, in which this crystal's valence and conduction bands overlap or lie under 0.1 eV apart, or else meet once spin–orbit coupling is added."], "on_the_method": {"known_error": "It leaves out defects, dopants, polarons and two-phonon scattering, and our tests, in which ten mobilities came out 0.7 to 3.2 times those measured, had no run that failed a check, as this one did."}}, "run_times": {"this_property": ["ABINIT, PBEsol search for band valleys with its ground state (16 atoms): 20 min on 32 vCPUs (AMD EPYC)."]}}